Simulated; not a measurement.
{"formula": "MgFeCrO4", "space_group": "P4_122", "property": "effective masses", "method": {"name": "r²SCAN+U without spin–orbit coupling or phonons, as the bare bands' conductivity masses, averaged over each edge's carriers at 300 K", "program": "The DFT code and BoltzTraP2 26.3.1"}, "notes": ["A carrier's mass is the harmonic mean over directions.", "The distance to the next band is the least at one k-point, among the states within 0.1 eV of the edge.", "A density-of-states mass is that of one band with both spins which would hold as many carriers.", "The moments are held in their order, which a real crystal may have lost at 300 K. Another order, even of nearly the same energy, can halve or double a heavy mass.", "These masses can depend strongly on the U, and with the same U two codes differed by a quarter in one of our tests. Real carriers in such a crystal may hop as small polarons, which are left out.", "The remaining notes are on the crystal's structure and ground state.", "In our tests on oxides, the gap in r²SCAN with a U missed measured ones by 0.5 eV on average, and was about as often too wide as too narrow.", "r²SCAN+U can choose the wrong magnetic order, or give one to a crystal that really has none."], "caution": "Some of these results are doubtful; see the notes after them.", "structure": {"cell": {"a": 5.893, "c": 8.322}, "sites": [["Mg", "4a", 0, 0.2479, 0], ["Fe", "4c", 0.2516, 0.2516, 0.375], ["Cr", "4b", 0.5, 0.2476, 0], ["O", "8d", 0.016, 0.2595, 0.7516], ["O", "8d", 0.2587, 0.4862, 0.9881]], "relaxed_in": "r²SCAN+U (U = 2.5 eV on Fe and 1 eV on Cr)", "starting_structure": "a calculated one from the Open Quantum Materials Database"}, "values": {"electron_mass_mₑ": 13, "electron_masses_by_direction_mₑ": {"in the ab plane": 12, "along c": 16}, "electron_density_of_states_mass_mₑ": 7.0, "effective_density_of_conduction_states_at_300_K_per_cm3": 4.6e+20, "conduction_bottom_at": "Γ", "distance_to_the_next_conduction_band_of_its_spin_eV": 0.0, "distance_to_the_conduction_bottom_of_the_other_spin_eV": 1.7, "hole_mass_mₑ": 3.4, "hole_masses_by_direction_mₑ": {"in the ab plane": 2.4, "along c": 14}, "hole_density_of_states_mass_mₑ": 2.6, "effective_density_of_valence_states_at_300_K_per_cm3": 1e+20, "valence_top_at": "M", "distance_to_the_next_valence_band_of_its_spin_eV": 0.0, "distance_to_the_valence_top_of_the_other_spin_eV": 0.87}, "ground_state": {"method": "r²SCAN+U", "program": "dft", "energy_above_hull_meV_per_atom": 0, "magnetic_order": "ferrimagnetic"}, "notes_on_the_results": {"on_the_method": {"known_error": "We have no test on magnets or on bands as narrow as its electrons' and holes', whose masses depend strongly on the functional and the U, and whose real carriers often hop as small polarons."}}, "run_times": {"this_property": ["r²SCAN+U single point with band energies, 5 runs (28 atoms, 150 k-points, spin-polarised): from 26 s (bands at 29 k-points) to 2.4 min (bands at 320 k-points) on 16 vCPUs, summing to 6.2 min.", "BoltzTraP2, band interpolation and Boltzmann transport (28 atoms, 18 bands, 191 irreducible k-points): 11 s on 4 vCPUs (AMD EPYC).", "Together these used 1.7 vCPU-hours."]}}